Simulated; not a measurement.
{"material": "Im-3m Ta(100) on I4/mcm Ni₂B(101)", "family": "joints between two conductors", "design": {"substrate": "Ni2B", "film": "Ta", "fit": 1}, "method": "One abrupt interface between two stoichiometric slabs in vacuum, at 0 K, with the film strained to the substrate. Indices are on the axes of each space group's standard setting. Each crystal was relaxed beforehand in r²SCAN+rVV10 in VASP. The learned potential PET-MAD ranked its faces and endings, and with D3 chose the arrangement, and but for magnetic metals and some other magnets set the film's thinning and inner displacements and each slab's far face, which DFT holds as they are. r²SCAN+rVV10 in our DFT code (PAW, 480 eV, dipole correction) relaxed up to 6 Å on each side of the interface, and the same atoms of each slab alone, for up to three pairs of endings. The values are those of the pair with the highest work of separation less the cost of its two cuts, which is the potential's less what the bare slabs gain in DFT.", "check_against_measurements": {"summary": "The works were compared with published values for 30 pairs. The 6 pairs of solid elements, whose values rest on estimated surface energies, were 0.27 J/m² off (root mean square), but the 24 of a metal on a carbide, nitride or boride, mostly measured as liquid drops and then raised by 28% (the median by which the solid metals' calculated surface energies exceed their liquids' measured surface tensions), were 1.3 J/m² too high on average, and their differences hardly beat predicting none (1.15 against 1.26 J/m²). The work functions of 41 faces, nearly all of elements, were 0.31 eV off, and 0.11 eV too low on average. Works between other compounds, and the distance, are unchecked. About a fifth of the library was added after this comparison: most of its magnets, ordered alloys and semimetals, every crystal of over 24 atoms, and those with Pr, Nd or a noble gas.", "properties": {"work of separation": {"bar": "missed, with an error in a change of 1.18 J/m², against a bar of 0.45 and 1.44 for predicting no change", "least_change_taken_as_resolved": "1.45 J/m²"}, "contact potential": {"bar": "missed, with an error in a change of 0.41 eV, against a bar of 0.30 and 0.82 for predicting no change", "least_change_taken_as_resolved": "0.45 eV"}}}, "warnings": ["Nothing tests how far the two crystals would react in time, or whether this interface could be grown. Other faces, endings or oxygen contents can give very different values."], "substrate": {"formula": "Ni2B", "space_group": "I4/mcm", "lattice_lengths_A": [4.922, 4.922, 4.195], "face": "(101)", "cells_in_the_ending": 1, "outer_planes_before_relaxing": "NiB, Ni at 0.5 Å, NiB at 1.7 Å, Ni at 2.1 Å", "on_the_relaxed_bare_face": "each element's outermost atom lies at a depth of 0.0 Å for Ni and 0.3 Å for B", "bare_work_function_eV": 4.99}, "film": {"formula": "Ta", "space_group": "Im-3m", "lattice_lengths_A": [3.294, 3.294, 3.294], "face": "(100)", "cells_in_the_ending": 1, "outer_planes_before_relaxing": "Ta, Ta at 1.6 Å", "note": "The lattice lengths are the unstrained crystal's, and the bare levels the strained film's.", "bare_work_function_eV": 4.04}, "fit": "6 cells of Ta(100) on 4 of Ni₂B(101), with [001] along [10-1], in 63.7 Å² and 126 atoms; the film is strained by −0.4% and −1.8% in the plane and +1.7% along its normal", "values": {"work_of_separation_J_per_m2": 5.39, "shortest_distance_across_A": 2.25, "contact_potential_eV": -0.95}, "standard_errors": {}, "definitions": {"work_of_separation_J_per_m2": "The energy to part the interface into two relaxed slabs, with the film still strained.", "shortest_distance_across_A": "The shortest distance between an atom of the substrate and one of the film.", "contact_potential_eV": "The film's work function less the substrate's, on the bare faces that join."}, "search": ["the learned potential PET-MAD, with D3's dispersion, relaxed 32 placings, and has a work of separation of 5.55 J/m² for this one", "Ni₂B ends, before relaxing and in one cell of its face, in NiB, Ni at 0.5 Å, NiB at 1.7 Å, Ni at 2.1 Å"], "other_endings": [], "bonding": "shortest distance across 2.25 Å (Ta–B, the film's atom first); contacts within 1.17 times their covalent radii and 0.7 Å of both atoms' shortest: Ta–B 9.4 per nm² at 2.25–2.87 Å, Ta–Ni 44.0 per nm² at 2.41–3.28 Å", "structure": {"cell_A": [[5.146, 3.917, 0.0], [-5.962, 7.834, 0.0], [0.0, 0.0, 34.56]], "symbols": "Ni B Ni Ni B Ni Ni B Ni Ni B Ni Ni B Ni Ni B Ni Ni B Ni Ni B Ni Ni B Ni Ni B Ni Ni B Ni Ni B Ni Ni B Ni Ni B Ni Ni B Ni Ni B Ni Ni B Ni Ni B Ni Ni B Ni Ni B Ni Ni B Ni Ni B Ni Ni B Ni Ni B Ni Ni B Ni Ni B Ni Ni B Ni Ni B Ni Ta Ta Ta Ta Ta Ta Ta Ta Ta Ta Ta Ta Ta Ta Ta Ta Ta Ta Ta Ta Ta Ta Ta Ta Ta Ta Ta Ta Ta Ta Ta Ta Ta Ta Ta Ta Ta Ta Ta Ta Ta Ta", "substrate_atoms": 84, "positions_from_the_learned_potential_A": [[-0.99, 7.47, 6.55], [-1.08, 5.38, 6.8], [0.99, 5.82, 6.95], [-0.13, 4.02, 8.02], [-2.17, 4.55, 8.29], [-1.13, 6.35, 8.62], [0.87, 5.8, 9.67], [1.9, 7.63, 9.91], [-1.21, 4.21, 10.17], [-1.22, 6.3, 11.25], [0.81, 6.8, 11.51], [0.75, 4.71, 11.77], [-1.3, 4.12, 12.84], [-0.27, 5.96, 13.08], [1.78, 6.44, 13.38], [0.67, 4.61, 14.49], [-1.36, 5.15, 14.65], [-0.27, 6.94, 14.86], [1.75, 6.41, 16.09], [-2.45, 4.42, 16.12], [-0.55, 5.06, 16.57], [-5.06, 7.47, 6.55], [0.0, 9.29, 6.8], [-3.07, 5.82, 6.95], [0.96, 7.93, 8.02], [-1.09, 8.46, 8.29], [-0.05, 10.27, 8.62], [-3.19, 5.8, 9.67], [-2.17, 7.63, 9.91], [-0.13, 8.13, 10.17], [-0.14, 10.21, 11.25], [-3.26, 6.8, 11.51], [-3.31, 4.71, 11.77], [-0.22, 8.07, 12.79], [-4.36, 5.98, 13.11], [-2.3, 6.49, 13.33], [-3.36, 4.64, 14.32], [-0.29, 9.07, 14.65], [-4.44, 6.93, 14.98], [-2.33, 6.49, 15.94], [-1.36, 8.37, 15.99], [0.7, 8.54, 16.39], [1.99, 3.55, 6.55], [1.9, 1.46, 6.8], [-1.99, 9.74, 6.95], [-3.11, 7.93, 8.02], [0.81, 0.63, 8.29], [1.85, 2.43, 8.62], [-2.11, 9.72, 9.67], [4.88, 3.71, 9.91], [-4.2, 8.13, 10.17], [1.76, 2.38, 11.25], [3.79, 2.88, 11.51], [-2.23, 8.62, 11.77], [-4.29, 8.07, 12.86], [2.69, 2.08, 13.12], [-1.23, 10.41, 13.36], [-2.37, 8.57, 14.37], [1.6, 1.25, 14.8], [2.75, 2.97, 15.12], [-0.99, 10.33, 16.71], [0.54, 0.48, 16.11], [-3.4, 8.59, 16.65], [-2.07, 3.55, 6.55], [2.98, 5.38, 6.8], [-0.09, 1.91, 6.95], [3.94, 4.02, 8.02], [1.9, 4.55, 8.29], [2.94, 6.35, 8.62], [-0.21, 1.89, 9.67], [0.81, 3.71, 9.91], [2.85, 4.21, 10.17], [2.84, 6.3, 11.25], [-0.27, 2.88, 11.51], [-0.33, 0.79, 11.77], [2.76, 4.13, 12.9], [-1.35, 2.06, 13.13], [0.7, 2.56, 13.39], [-0.45, 0.73, 14.44], [2.71, 5.12, 14.77], [-1.3, 3.06, 15.04], [0.68, 2.6, 16.55], [1.71, 4.32, 16.2], [3.65, 4.89, 16.69], [0.43, 0.7, 28.01], [-3.25, 8.21, 26.53], [0.44, 0.7, 24.85], [-3.24, 8.21, 23.15], [0.45, 0.69, 21.51], [-3.21, 8.25, 19.82], [0.46, 0.69, 18.37], [-3.54, 5.93, 28.01], [-1.26, 5.6, 26.53], [-3.54, 5.93, 24.85], [-1.26, 5.6, 23.15], [-3.54, 5.93, 21.47], [-1.29, 5.54, 19.75], [-3.63, 6.13, 18.07], [-1.56, 3.31, 28.01], [0.72, 2.99, 26.53], [-1.55, 3.31, 24.85], [0.73, 2.99, 23.15], [-1.57, 3.34, 21.5], [0.71, 3.0, 19.87], [-1.53, 3.21, 18.02], [3.0, 2.66, 28.01], [-0.68, 10.17, 26.53], [3.01, 2.66, 24.85], [-0.67, 10.17, 23.15], [3.01, 2.66, 21.53], [-0.72, 10.13, 19.81], [2.91, 2.77, 18.1], [-0.97, 7.88, 28.01], [1.31, 7.56, 26.53], [-0.97, 7.88, 24.85], [1.32, 7.56, 23.15], [-0.95, 7.85, 21.46], [1.34, 7.63, 19.75], [-1.01, 7.79, 18.13], [1.02, 5.27, 28.01], [3.3, 4.95, 26.53], [1.02, 5.27, 24.85], [3.3, 4.95, 23.15], [1.02, 5.3, 21.48], [3.33, 4.95, 19.88], [1.17, 5.23, 18.29]], "relaxed_positions_A": [[-0.99, 7.47, 6.55], [-1.08, 5.38, 6.8], [0.99, 5.82, 6.95], [-0.13, 4.02, 8.02], [-2.17, 4.55, 8.29], [-1.13, 6.35, 8.62], [0.87, 5.8, 9.67], [1.9, 7.63, 9.91], [-1.21, 4.21, 10.17], [-1.22, 6.3, 11.25], [0.81, 6.8, 11.51], [0.75, 4.71, 11.77], [-1.3, 4.12, 12.86], [-0.27, 5.96, 13.09], [1.77, 6.45, 13.38], [0.67, 4.62, 14.48], [-1.36, 5.15, 14.65], [-0.29, 6.95, 14.88], [1.75, 6.43, 16.11], [-2.44, 4.4, 16.15], [-0.53, 5.03, 16.57], [-5.06, 7.47, 6.55], [0.0, 9.29, 6.8], [-3.07, 5.82, 6.95], [0.96, 7.93, 8.02], [-1.09, 8.46, 8.29], [-0.05, 10.27, 8.62], [-3.19, 5.8, 9.67], [-2.17, 7.63, 9.91], [-0.13, 8.13, 10.17], [-0.14, 10.21, 11.25], [-3.26, 6.8, 11.51], [-3.31, 4.71, 11.77], [-0.22, 8.07, 12.81], [-4.35, 5.99, 13.1], [-2.31, 6.49, 13.34], [-3.38, 4.64, 14.35], [-0.29, 9.08, 14.67], [-4.44, 6.94, 14.98], [-2.34, 6.48, 15.98], [-1.36, 8.36, 16.0], [0.7, 8.55, 16.43], [1.99, 3.55, 6.55], [1.9, 1.46, 6.8], [-1.99, 9.74, 6.95], [-3.11, 7.93, 8.02], [0.81, 0.63, 8.29], [1.85, 2.43, 8.62], [-2.11, 9.72, 9.67], [4.88, 3.71, 9.91], [-4.2, 8.13, 10.17], [1.76, 2.38, 11.25], [3.79, 2.88, 11.51], [-2.23, 8.62, 11.77], [-4.29, 8.07, 12.85], [2.69, 2.08, 13.12], [-1.23, 10.4, 13.36], [-2.38, 8.57, 14.4], [1.6, 1.25, 14.77], [2.72, 2.98, 15.12], [-0.96, 10.36, 16.72], [0.54, 0.54, 16.11], [-3.41, 8.59, 16.68], [-2.07, 3.55, 6.55], [2.98, 5.38, 6.8], [-0.09, 1.91, 6.95], [3.94, 4.02, 8.02], [1.9, 4.55, 8.29], [2.94, 6.35, 8.62], [-0.21, 1.89, 9.67], [0.81, 3.71, 9.91], [2.85, 4.21, 10.17], [2.84, 6.3, 11.25], [-0.27, 2.88, 11.51], [-0.33, 0.79, 11.77], [2.76, 4.13, 12.9], [-1.36, 2.06, 13.14], [0.69, 2.55, 13.39], [-0.45, 0.73, 14.45], [2.7, 5.14, 14.77], [-1.3, 3.06, 15.06], [0.68, 2.66, 16.64], [1.71, 4.35, 16.19], [3.64, 4.88, 16.72], [0.44, 0.71, 28.02], [-3.24, 8.21, 26.55], [0.44, 0.71, 24.86], [-3.24, 8.21, 23.16], [0.45, 0.7, 21.52], [-3.22, 8.25, 19.87], [0.46, 0.69, 18.37], [-3.54, 5.93, 28.02], [-1.25, 5.6, 26.55], [-3.53, 5.93, 24.86], [-1.25, 5.6, 23.16], [-3.53, 5.92, 21.49], [-1.26, 5.56, 19.78], [-3.6, 6.12, 18.13], [-1.55, 3.32, 28.02], [0.73, 2.99, 26.55], [-1.54, 3.32, 24.86], [0.74, 2.99, 23.16], [-1.56, 3.34, 21.5], [0.73, 3.0, 19.9], [-1.51, 3.22, 18.06], [3.01, 2.66, 28.02], [-0.67, 10.17, 26.55], [3.02, 2.66, 24.86], [-0.66, 10.17, 23.16], [3.02, 2.66, 21.53], [-0.7, 10.14, 19.85], [2.95, 2.75, 18.14], [-0.96, 7.89, 28.02], [1.32, 7.56, 26.55], [-0.96, 7.89, 24.86], [1.32, 7.56, 23.16], [-0.94, 7.86, 21.46], [1.34, 7.62, 19.78], [-1.03, 7.84, 18.16], [1.02, 5.28, 28.02], [3.31, 4.95, 26.55], [1.03, 5.28, 24.86], [3.31, 4.95, 23.16], [1.02, 5.3, 21.49], [3.33, 4.95, 19.91], [1.18, 5.23, 18.3]], "largest_force_eV_per_A": 0.042}, "run_times": ["structure search with the learned potential PET-MAD and D3 (126 atoms): 137 s on 16 vCPUs (Intel Xeon).", "r²SCAN+rVV10 relaxation of a slab in our DFT code, 3 runs (42 to 126 atoms): 67 to 505 s each on 16 vCPUs (Intel Xeon).", "r²SCAN+rVV10 single point of a slab in our DFT code, 3 runs (42 to 126 atoms): 67 to 426 s each on 16 vCPUs (Intel Xeon)."]}